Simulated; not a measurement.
{"series": "Ions by the loss of NEtMe from Ti(NEtMe)ₙ, in the gas", "what_changes": "the number of NEtMe ligands, n", "about": "These values are gathered from the members' own records, and the series may have further members that aren't given here. A pair of members is compared in the methods that have both. The methods disagree on it if two put it in opposite orders, each by more than any stated margin, and it's otherwise too close to tell if one is within that margin. Signs are counted likewise. A percentage is null where the mean size is within the margin. Agreement between methods doesn't show that they're right.", "quantities": [{"quantity": "the threshold at 0 K of dissociative attachment, with the electron on what is lost, in eV", "methods_and_checks": ["A threshold is the least energy that an electron has to bring for the parts at rest, with no barrier or resonance calculated, and a negative one means that the step gives out energy. Single points in PySCF, in a triple-zeta basis with diffuse functions (quadruple zeta for CCSD(T)), on ωB97X-D3(BJ) structures, with a shared spin–orbit shift and, unless the value is vertical, zero-point energy. A member may never have been made. Each ion has the lowest form that any start reached. Other isomers weren't searched for, and may lie lower. Thresholds of attachment aren't checked against measurements."], "members": [{"member": "e⁻ + Ti(NEtMe) → Ti + NEtMe⁻", "note": "The methods disagree on the spin of Ti: the quintet is lower in r²SCAN-D4, by up to 0.37 eV. The relaxed Ti is taken as the triplet in every method. The doublet of Ti(NEtMe) lies too close to its quartet to be sure of its spin.", "ωB97M-V": 2.09, "PBE0-D3(BJ)": 2.59, "r²SCAN-D4": 2.96, "B2GP-PLYP-D3(BJ)": 2.15, "CCSD(T)": 2.2}, {"member": "e⁻ + Ti(NEtMe)2 → Ti(NEtMe) + NEtMe⁻", "note": "The doublet of Ti(NEtMe) lies too close to its quartet to be sure of its spin.", "ωB97M-V": 2.92, "PBE0-D3(BJ)": 2.96, "r²SCAN-D4": 2.99, "B2GP-PLYP-D3(BJ)": 3.08}, {"member": "e⁻ + Ti(NEtMe)3 → Ti(NEtMe)2 + NEtMe⁻", "ωB97M-V": 2.95, "PBE0-D3(BJ)": 2.88, "r²SCAN-D4": 2.82, "B2GP-PLYP-D3(BJ)": 3.04}, {"member": "e⁻ + Ti(NEtMe)4 → Ti(NEtMe)3 + NEtMe⁻", "ωB97M-V": 2.68, "PBE0-D3(BJ)": 2.76, "r²SCAN-D4": 2.81, "B2GP-PLYP-D3(BJ)": 3.07}], "agreement": {"margin": 0.05, "all methods": {"on_each_member's_sign": {"agree": 4, "disagree": 0}, "on_each_pair's_order": {"agree": 0, "disagree": 2, "too_close_to_tell": 4}}, "PBE0-D3(BJ) against ωB97M-V": {"on_each_member's_sign": {"agree": 4, "disagree": 0}, "on_each_pair's_order": {"agree": 5, "disagree": 0, "too_close_to_tell": 1}, "mean_difference": 0.137, "mean_absolute_difference_as_percent_of_the_mean_size": 6.5, "mean_absolute_difference_in_changes_between_members_as_percent_of_their_mean_size": 62.1}, "r²SCAN-D4 against ωB97M-V": {"on_each_member's_sign": {"agree": 4, "disagree": 0}, "on_each_pair's_order": {"agree": 1, "disagree": 2, "too_close_to_tell": 3}, "mean_difference": 0.235, "mean_absolute_difference_as_percent_of_the_mean_size": 11.3, "mean_absolute_difference_in_changes_between_members_as_percent_of_their_mean_size": 108.5}, "B2GP-PLYP-D3(BJ) against ωB97M-V": {"on_each_member's_sign": {"agree": 4, "disagree": 0}, "on_each_pair's_order": {"agree": 3, "disagree": 0, "too_close_to_tell": 3}, "mean_difference": 0.175, "mean_absolute_difference_as_percent_of_the_mean_size": 6.6, "mean_absolute_difference_in_changes_between_members_as_percent_of_their_mean_size": 37.6}}}, {"quantity": "the threshold at 0 K of dissociative ionisation, in eV", "methods_and_checks": ["A threshold is the least energy that an electron has to bring for the parts at rest, with no barrier or resonance calculated, and a negative one means that the step gives out energy. Single points in PySCF, in a triple-zeta basis with diffuse functions (quadruple zeta for CCSD(T)), on ωB97X-D3(BJ) structures, with a shared spin–orbit shift and, unless the value is vertical, zero-point energy. A member may never have been made. Each ion has the lowest form that any start reached. Other isomers weren't searched for, and may lie lower. The check that follows covers only the members that are marked as within it. On 16 measured thresholds of dissociative ionisation (of halomethanes, three hydrides and three carbonyls), ωB97M-V is off by a mean of 0.25 eV (2.1%), which passes the limit of 3% that was set beforehand, as do its trends."], "members": [{"member": "e⁻ + Ti(NEtMe) → Ti⁺ + NEtMe + 2 e⁻", "note": "ωB97M-V is 0.66 eV from CCSD(T) for this value, so the main value is unsure. The doublet of Ti(NEtMe) lies too close to its quartet to be sure of its spin.", "ωB97M-V": 9.26, "PBE0-D3(BJ)": 9.49, "r²SCAN-D4": 9.57, "B2GP-PLYP-D3(BJ)": 9.54, "CCSD(T)": 9.91}, {"member": "e⁻ + Ti(NEtMe)2 → Ti(NEtMe)⁺ (rearranged) + NEtMe + 2 e⁻", "note": "Ti(NEtMe)⁺ has 1 new Ti–C contact at a bonding distance (2.37 Å). So this value isn't comparable with an intact ion's.", "ωB97M-V": 9.04, "PBE0-D3(BJ)": 9.09, "r²SCAN-D4": 9.17, "B2GP-PLYP-D3(BJ)": 9.24}, {"member": "e⁻ + Ti(NEtMe)3 → Ti(NEtMe)2⁺ (rearranged) + NEtMe + 2 e⁻", "note": "Ti(NEtMe)2⁺ has 2 new Ti–C contacts at a bonding distance (2.55 Å). So this value isn't comparable with an intact ion's.", "ωB97M-V": 8.74, "PBE0-D3(BJ)": 8.61, "r²SCAN-D4": 8.58, "B2GP-PLYP-D3(BJ)": 8.77}, {"member": "e⁻ + Ti(NEtMe)4 → Ti(NEtMe)3⁺ (rearranged) + NEtMe + 2 e⁻", "note": "Ti(NEtMe)3⁺ has 3 new Ti–C contacts at a bonding distance (2.66 Å). So this value isn't comparable with an intact ion's.", "ωB97M-V": 8.66, "PBE0-D3(BJ)": 8.46, "r²SCAN-D4": 8.33, "B2GP-PLYP-D3(BJ)": 8.55}], "agreement": {"margin": 0.05, "all methods": {"on_each_member's_sign": {"agree": 4, "disagree": 0}, "on_each_pair's_order": {"agree": 6, "disagree": 0}}, "PBE0-D3(BJ) against ωB97M-V": {"on_each_member's_sign": {"agree": 4, "disagree": 0}, "on_each_pair's_order": {"agree": 6, "disagree": 0}, "mean_difference": -0.0125, "mean_absolute_difference_as_percent_of_the_mean_size": 1.7, "mean_absolute_difference_in_changes_between_members_as_percent_of_their_mean_size": 70.0}, "r²SCAN-D4 against ωB97M-V": {"on_each_member's_sign": {"agree": 4, "disagree": 0}, "on_each_pair's_order": {"agree": 6, "disagree": 0}, "mean_difference": -0.0125, "mean_absolute_difference_as_percent_of_the_mean_size": 2.6, "mean_absolute_difference_in_changes_between_members_as_percent_of_their_mean_size": 105.2}, "B2GP-PLYP-D3(BJ) against ωB97M-V": {"on_each_member's_sign": {"agree": 4, "disagree": 0}, "on_each_pair's_order": {"agree": 6, "disagree": 0}, "mean_difference": 0.1, "mean_absolute_difference_as_percent_of_the_mean_size": 1.7, "mean_absolute_difference_in_changes_between_members_as_percent_of_their_mean_size": 63.8}}}, {"quantity": "the threshold at 0 K of dissociative attachment, with the electron on what remains, in eV", "methods_and_checks": ["A threshold is the least energy that an electron has to bring for the parts at rest, with no barrier or resonance calculated, and a negative one means that the step gives out energy. Single points in PySCF, in a triple-zeta basis with diffuse functions (quadruple zeta for CCSD(T)), on ωB97X-D3(BJ) structures, with a shared spin–orbit shift and, unless the value is vertical, zero-point energy. A member may never have been made. Each ion has the lowest form that any start reached. Other isomers weren't searched for, and may lie lower. Thresholds of attachment aren't checked against measurements."], "members": [{"member": "e⁻ + Ti(NEtMe) → Ti⁻ + NEtMe", "note": "The doublet of Ti(NEtMe) lies too close to its quartet to be sure of its spin.", "ωB97M-V": 2.6, "PBE0-D3(BJ)": 2.69, "r²SCAN-D4": 2.63, "B2GP-PLYP-D3(BJ)": 2.84, "CCSD(T)": 2.93}, {"member": "e⁻ + Ti(NEtMe)2 → Ti(NEtMe)⁻ + NEtMe", "ωB97M-V": 2.73, "PBE0-D3(BJ)": 2.9, "r²SCAN-D4": 3.03, "B2GP-PLYP-D3(BJ)": 2.98}, {"member": "e⁻ + Ti(NEtMe)3 → Ti(NEtMe)2⁻ + NEtMe", "note": "In ωB97M-V, Ti(NEtMe)2⁻ is a mixture of spins (⟨S²⟩ is 0.90, against 0.75 for a pure doublet), and no energy is corrected for that.", "ωB97M-V": 3.14, "PBE0-D3(BJ)": 3.16, "r²SCAN-D4": 3.15, "B2GP-PLYP-D3(BJ)": 3.47}, {"member": "e⁻ + Ti(NEtMe)4 → Ti(NEtMe)3⁻ + NEtMe", "ωB97M-V": 3.06, "PBE0-D3(BJ)": 3.05, "r²SCAN-D4": 3.15, "B2GP-PLYP-D3(BJ)": 3.59}], "agreement": {"margin": 0.05, "all methods": {"on_each_member's_sign": {"agree": 4, "disagree": 0}, "on_each_pair's_order": {"agree": 5, "disagree": 1}}, "PBE0-D3(BJ) against ωB97M-V": {"on_each_member's_sign": {"agree": 4, "disagree": 0}, "on_each_pair's_order": {"agree": 6, "disagree": 0}, "mean_difference": 0.0675, "mean_absolute_difference_as_percent_of_the_mean_size": 2.5, "mean_absolute_difference_in_changes_between_members_as_percent_of_their_mean_size": 31.3}, "r²SCAN-D4 against ωB97M-V": {"on_each_member's_sign": {"agree": 4, "disagree": 0}, "on_each_pair's_order": {"agree": 5, "disagree": 0, "too_close_to_tell": 1}, "mean_difference": 0.107, "mean_absolute_difference_as_percent_of_the_mean_size": 3.7, "mean_absolute_difference_in_changes_between_members_as_percent_of_their_mean_size": 47.7}, "B2GP-PLYP-D3(BJ) against ωB97M-V": {"on_each_member's_sign": {"agree": 4, "disagree": 0}, "on_each_pair's_order": {"agree": 5, "disagree": 1}, "mean_difference": 0.337, "mean_absolute_difference_as_percent_of_the_mean_size": 11.7, "mean_absolute_difference_in_changes_between_members_as_percent_of_their_mean_size": 48.7}}}]}